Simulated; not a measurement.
{"material": "amorphous C₈₆H₁₄ at 2.165 g/cm³", "family": "covalent amorphous films", "design": {"base": "C", "second": "H", "second_percent": 14, "third": null, "third_percent": 0, "fourth": null, "fourth_percent": 0, "packing": 68}, "nominal_atomic_percent": {"C": 86.0, "H": 14.0}, "method": "One cell of this glass, which learned potentials quenched from the melt and DFT then relaxed. One cell's values scatter about the glass's. Springs hindered gas molecules from forming while it was hot, and where there is Si they also hinder any O from bonding to C or H. The density is an input. So fast a quench leaves far more dangling bonds than a real film has, and the composition may really crystallise or unmix. VASP then calculated the cells in r²SCAN+rVV10 at one k-point, without spin. A cell counts as relaxed if no force is over 0.15 eV/Å. A learned potential proposes how the ions follow a strain or a field, and directions in which it slides are pinned. That can leave one cell's modulus a fifth too high. The moduli are Voigt's averages, an upper bound. Neighbours are counted within 0.4 Å of the sum of their covalent radii but not across four-membered rings, and their means are over the atoms other than hydrogen. The mean bond length averages each kind of bond's median, and leaves out bonds to hydrogen. The formation energy is from the elements' crystals and molecules, whose runs had their own cutoff and k-meshes, with no correction. The electrons' responses are plain r²SCAN's. The spectrum is of independent electrons on a finer mesh, with the empty bands raised by HSE06's shift. The index is at 633 nm, from ε∞ in a finite field, with that spectrum's dispersion. A defect's absorption can pull a cell's index below √ε∞.", "check_against_measurements": {"summary": "Against measurements on deposited films, at their measured densities, this method's mean error, and its root-mean-square error in a change, were: Young's modulus 15% high and 31% (9 cases, and 4 with no value); index 31% high and 76% (10 cases, and 7 with no value); dielectric constant κ 4% low and 23% (13 cases, and 1 with no value). Over amorphous materials of all sorts, they were 1% high and 2% for 50 bond lengths, and 1% high and 13% for 53 coordination numbers. The index did no better than predicting no change. No formation energy or thermal conductivity was compared.", "properties": {"Young's modulus": {"bar": "missed, with an error in a change of 31%, against a bar of 22% and 143% for predicting no change", "least_change_taken_as_resolved": "37%"}, "dielectric constant κ": {"bar": "missed, with an error in a change of 23%, against a bar of 15% and 40% for predicting no change", "least_change_taken_as_resolved": "27%"}, "mean bond length": {"bar": "missed, with an error in a change of 2.7% among films, against a bar of 2% and 22% for predicting no change", "least_change_taken_as_resolved": "4%"}, "mean coordination number": {"bar": "missed, with an error in a change of 13% (15% among films), against a bar of 10% and 69% for predicting no change", "least_change_taken_as_resolved": "17%"}}, "failed": {"refractive index": "an error in a change of 76%, against a bar of 3.5% and 18% for predicting no change"}}, "atoms_in_the_cell": {"C": 98, "H": 16}, "density_g_per_cm3": 2.165, "youngs_modulus_gpa": 231.021, "mean_coordination": 3.061, "mean_bond_length_angstrom": 1.426, "formation_energy_ev_per_atom": 0.397, "pressure_gpa": 3.261, "bulk_modulus_gpa": 148.709, "shear_modulus_gpa": 93.072, "hse06_gap_between_levels_at_gamma_ev": 0.79, "failures": ["It gave no response to a field. The electrons didn't reach self-consistency."], "structure_from_the_learned_potential": {"cubic_cell_side_angstrom": 9.709, "positions_angstrom": {"C": [[6.264, 1.114, 0.178], [6.018, 5.214, 8.454], [2.119, 4.295, 5.679], [2.581, 9.505, 8.912], [5.646, 2.228, 9.335], [3.721, 2.016, 1.222], [0.482, 1.844, 2.898], [4.525, 2.803, 0.364], [4.171, 0.717, 6.17], [4.636, 5.097, 9.012], [9.694, 3.096, 6.04], [6.276, 1.806, 6.947], [6.04, 7.405, 9.281], [8.888, 1.163, 9.42], [0.164, 8.478, 9.641], [6.747, 6.449, 8.388], [6.574, 4.537, 3.408], [4.21, 3.047, 5.774], [6.424, 1.317, 3.736], [3.511, 7.256, 8.721], [6.692, 2.358, 4.638], [2.787, 0.664, 5.923], [7.834, 7.789, 2.928], [0.875, 4.126, 2.125], [6.808, 9.657, 3.992], [1.069, 6.101, 9.232], [2.099, 9.126, 5.934], [4.298, 8.31, 2.34], [8.517, 7.275, 1.736], [4.866, 4.083, 5.037], [6.757, 8.705, 2.965], [4.974, 8.702, 7.688], [8.473, 5.425, 6.969], [5.885, 1.569, 2.499], [6.576, 4.071, 7.82], [0.019, 3.066, 2.375], [9.402, 6.311, 2.214], [1.279, 7.549, 3.266], [2.192, 6.697, 5.799], [3.462, 9.441, 2.204], [0.729, 4.302, 6.033], [3.823, 7.108, 2.934], [3.116, 4.609, 1.119], [0.174, 5.264, 1.513], [6.104, 3.712, 4.42], [2.579, 2.429, 1.911], [4.138, 5.263, 4.681], [2.115, 5.3, 8.715], [4.896, 1.887, 6.234], [8.727, 2.732, 1.37], [2.821, 7.948, 5.75], [4.713, 9.134, 6.505], [4.627, 6.011, 3.548], [2.45, 6.817, 3.089], [1.549, 0.65, 9.063], [8.329, 3.125, 6.328], [7.604, 9.366, 5.102], [0.413, 3.764, 9.292], [0.029, 6.665, 3.616], [4.288, 8.066, 5.549], [1.185, 7.541, 9.33], [7.463, 1.996, 5.917], [9.198, 2.647, 0.05], [1.633, 3.924, 8.621], [2.128, 0.055, 2.682], [2.065, 1.856, 5.891], [8.247, 0.704, 5.767], [5.74, 8.764, 1.837], [0.175, 5.124, 0.109], [8.703, 8.114, 0.615], [5.82, 5.615, 2.956], [8.526, 7.432, 4.067], [4.161, 0.754, 1.546], [2.802, 3.054, 5.75], [2.415, 8.101, 8.931], [0.692, 9.113, 6.152], [1.151, 8.911, 3.153], [0.839, 6.69, 6.293], [0.153, 7.885, 6.527], [7.601, 0.553, 9.671], [8.405, 7.805, 6.832], [9.639, 0.632, 6.051], [1.772, 1.47, 2.576], [7.626, 8.926, 0.384], [2.84, 5.469, 5.4], [0.087, 5.484, 6.403], [7.88, 6.576, 7.519], [0.256, 0.191, 9.336], [5.593, 0.556, 1.435], [6.401, 8.185, 0.629], [4.812, 7.835, 8.644], [4.17, 4.147, 0.282], [7.775, 4.206, 7.001], [2.231, 3.79, 1.832], [6.168, 2.762, 8.073], [3.454, 5.872, 8.659], [7.85, 7.918, 5.353], [0.654, 1.85, 5.956]], "H": [[7.488, 4.283, 2.886], [3.558, 0.205, 8.728], [1.722, 1.705, 8.996], [2.248, 3.17, 8.161], [6.344, 0.795, 7.333], [9.525, 1.043, 3.208], [6.142, 6.113, 2.052], [0.317, 5.804, 4.202], [7.968, 2.037, 1.686], [2.289, 5.758, 3.232], [8.067, 8.704, 7.346], [6.859, 7.445, 5.332], [2.969, 5.669, 1.173], [4.789, 7.136, 5.774], [4.557, 8.404, 4.556], [5.736, 2.596, 2.216]]}}, "structure_relaxed_by_dft": {"cubic_cell_side_angstrom": 9.709, "positions_angstrom": {"C": [[6.234, 1.095, 0.17], [5.996, 5.218, 8.429], [2.155, 4.274, 5.684], [2.554, 9.54, 8.905], [5.642, 2.21, 9.318], [3.702, 2.022, 1.178], [0.451, 1.866, 2.82], [4.512, 2.805, 0.325], [4.201, 0.699, 6.193], [4.629, 5.119, 8.991], [0.013, 3.084, 6.033], [6.315, 1.789, 6.938], [6.052, 7.4, 9.268], [8.841, 1.157, 9.39], [0.139, 8.487, 9.621], [6.743, 6.452, 8.338], [6.59, 4.551, 3.387], [4.248, 3.021, 5.753], [6.438, 1.325, 3.727], [3.5, 7.291, 8.747], [6.726, 2.362, 4.622], [2.822, 0.64, 5.914], [7.774, 7.728, 2.952], [0.871, 4.166, 2.106], [6.802, 9.65, 3.988], [1.041, 6.117, 9.246], [2.14, 9.099, 5.959], [4.263, 8.316, 2.33], [8.538, 7.333, 1.771], [4.897, 4.074, 5.029], [6.694, 8.665, 2.992], [5.041, 8.803, 7.795], [8.489, 5.412, 6.955], [5.885, 1.572, 2.497], [6.587, 4.056, 7.839], [9.708, 3.113, 2.359], [9.442, 6.37, 2.215], [1.272, 7.584, 3.286], [2.222, 6.674, 5.831], [3.414, 9.45, 2.17], [0.758, 4.282, 6.031], [3.818, 7.132, 2.968], [3.14, 4.632, 1.13], [0.18, 5.314, 1.488], [6.133, 3.721, 4.399], [2.559, 2.441, 1.859], [4.164, 5.263, 4.699], [2.099, 5.308, 8.755], [4.933, 1.866, 6.24], [8.722, 2.739, 1.349], [2.867, 7.915, 5.817], [4.731, 9.122, 6.572], [4.638, 6.028, 3.56], [2.44, 6.846, 3.155], [1.508, 0.676, 9.036], [8.355, 3.112, 6.33], [7.619, 9.369, 5.089], [0.376, 3.783, 9.271], [0.028, 6.66, 3.637], [4.36, 8.002, 5.677], [1.165, 7.562, 9.32], [7.486, 1.995, 5.907], [9.16, 2.657, 0.026], [1.609, 3.946, 8.615], [2.083, 0.06, 2.64], [2.098, 1.833, 5.864], [8.277, 0.7, 5.738], [5.706, 8.765, 1.846], [0.089, 5.155, 0.076], [8.675, 8.109, 0.587], [5.821, 5.63, 2.95], [8.473, 7.347, 4.087], [4.138, 0.758, 1.534], [2.836, 3.026, 5.726], [2.398, 8.134, 8.931], [0.726, 9.097, 6.15], [1.071, 8.943, 3.13], [0.86, 6.673, 6.304], [0.17, 7.869, 6.518], [7.559, 0.549, 9.639], [8.417, 7.8, 6.818], [9.674, 0.616, 6.046], [1.748, 1.481, 2.524], [7.595, 8.914, 0.363], [2.875, 5.449, 5.433], [0.103, 5.466, 6.395], [7.883, 6.568, 7.495], [0.215, 0.204, 9.308], [5.573, 0.558, 1.438], [6.391, 8.177, 0.637], [4.807, 7.851, 8.673], [4.168, 4.145, 0.25], [7.788, 4.192, 7.005], [2.234, 3.817, 1.825], [6.194, 2.744, 8.082], [3.45, 5.914, 8.708], [7.839, 7.905, 5.355], [0.682, 1.83, 5.941]], "H": [[7.501, 4.304, 2.853], [3.532, 0.252, 8.735], [1.67, 1.734, 8.955], [2.214, 3.191, 8.136], [6.399, 0.777, 7.321], [9.479, 1.059, 3.105], [6.119, 6.129, 2.035], [0.338, 5.782, 4.188], [7.98, 2.03, 1.69], [2.288, 5.788, 3.329], [8.088, 8.698, 7.348], [6.822, 7.471, 5.352], [3.014, 5.699, 1.194], [4.826, 7.078, 6.017], [4.69, 8.205, 4.659], [5.677, 2.594, 2.223]]}}, "run_times": ["melt and quenches on learned NEPs in LAMMPS, and an anneal on PET-MAD-S 1.6, 6 runs (113 to 114 atoms): 3,423 to 3,689 s each on 4 vCPUs (Intel Xeon).", "r²SCAN+rVV10 relaxation in VASP, 4 runs (113 to 114 atoms): 318 to 892 s each on 16 vCPUs (AMD EPYC, Intel Xeon).", "r²SCAN response to a field in VASP (113 atoms): 1,201 s on 16 vCPUs (Intel Xeon).", "r²SCAN+rVV10 force constants in VASP (113 atoms): 445 s on 16 vCPUs (Intel Xeon).", "r²SCAN+rVV10 elastic constants in VASP, 4 runs (113 to 114 atoms): 475 to 1,004 s each on 16 vCPUs (AMD EPYC, Intel Xeon).", "HSE06 levels in VASP, 3 runs (113 to 114 atoms): 48 to 90 s each on 16 vCPUs (AMD EPYC, Intel Xeon).", "r²SCAN optical spectrum in VASP, 3 runs (113 to 114 atoms): 226 to 279 s each on 16 vCPUs (Intel Xeon).", "r²SCAN response to a field in VASP, with no result, 2 runs: 42 to 1,676 s each on 16 vCPUs (AMD EPYC, Intel Xeon)."]}